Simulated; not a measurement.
{"material": "amorphous Sb₅₀S₅₀", "nominal_atomic_percent": {"S": 50.0, "Sb": 50.0}, "how_its_cells_were_made": "A learned potential (a NEP) cooled 6 melts of about 100 atoms (starting temperature 1200 K) at 0.7 K/ps, under 0.3 GPa, and another, PET-MAD, annealed them. VASP, in r²SCAN+rVV10 without spin, then relaxed each glass's atoms and volume at 0 K. The melts were cooled under a load, which was chosen to bring six trial glasses near their measured densities. So fast a quench leaves more disorder than a real glass has, and the composition may really crystallise or unmix.", "cell": "Number 6 of 6. One cell's values scatter about the glass's.", "atoms_in_the_cell": {"S": 50, "Sb": 50}, "structure": {"method": "A learned potential's quench, last relaxed in r²SCAN+rVV10 by our DFT code.", "cubic_cell_side_angstrom": 14.26, "positions_angstrom": {"S": [[6.72, 5.25, 1.1], [7.88, 9.88, 3.8], [5.82, 0.58, 4.06], [2.65, 12.92, 1.1], [9.59, 13.34, 12.94], [12.06, 10.58, 12.25], [13.27, 4.76, 5.23], [9.52, 12.13, 1.98], [1.78, 1.65, 11.01], [9.95, 6.54, 4.16], [12.65, 0.56, 2.9], [1.63, 13.92, 4.51], [4.6, 6.22, 11.69], [0.54, 6.12, 10.54], [10.25, 7.51, 12.13], [3.87, 5.13, 3.69], [5.18, 6.3, 7.59], [4.68, 11.46, 9.46], [5.76, 3.35, 6.19], [0.17, 9.87, 0.67], [12.37, 1.26, 13.4], [4.35, 2.44, 1.39], [7.13, 0.4, 0.67], [10.56, 10.01, 9.1], [1.43, 10.34, 3.77], [1.46, 6.63, 13.91], [13.1, 7.03, 2.6], [11.98, 0.66, 6.62], [10.54, 9.04, 0.92], [7.78, 6.86, 10.03], [9.64, 3.51, 0.22], [12.45, 11.86, 5.35], [1.07, 2.84, 2.58], [12.35, 2.89, 10.03], [1.84, 13.52, 8.12], [6.86, 8.25, 13.16], [6.16, 10.99, 0.7], [5.15, 1.12, 8.99], [7.95, 12.9, 9.78], [4.98, 13.53, 12.48], [1.91, 2.63, 6.68], [8.69, 5.14, 7.19], [8.87, 12.81, 6.4], [9.09, 1.75, 8.49], [4.87, 11.4, 4.84], [3.14, 8.71, 6.23], [13.39, 13.44, 10.7], [1.6, 6.06, 7.17], [4.64, 7.86, 1.95], [4.98, 2.78, 12.43]], "Sb": [[8.01, 5.08, 4.81], [12.41, 8.52, 9.87], [14.2, 4.74, 8.56], [6.62, 2.12, 2.32], [1.14, 4.66, 12.46], [3.6, 4.03, 10.87], [0.79, 12.49, 2.68], [5.84, 9.12, 5.03], [3.16, 13.42, 10.32], [9.76, 9.79, 12.95], [0.56, 6.57, 4.53], [3.37, 0.82, 6.91], [7.17, 12.01, 2.76], [9.76, 8.77, 7.15], [2.21, 8.06, 8.46], [9.99, 13.6, 8.41], [7.1, 9.72, 7.56], [6.58, 4.4, 8.28], [7.18, 1.28, 6.02], [0.15, 1.03, 9.38], [11.4, 4.62, 11.42], [3.58, 9.74, 12.64], [7.01, 7.76, 1.33], [5.83, 11.32, 11.76], [9.59, 0.12, 0.87], [10.71, 2.84, 6.97], [6.52, 12.55, 7.83], [2.57, 11.07, 5.79], [11.18, 9.83, 4.76], [0.06, 10.0, 8.23], [4.23, 5.43, 1.28], [11.68, 7.11, 14.16], [11.76, 5.13, 3.24], [14.1, 8.37, 12.98], [13.22, 8.33, 6.17], [12.81, 11.67, 0.06], [3.28, 2.73, 3.65], [12.1, 3.59, 14.09], [11.07, 13.77, 4.56], [5.67, 7.9, 9.4], [9.06, 3.07, 12.11], [11.88, 6.43, 7.9], [10.83, 0.8, 11.54], [14.25, 1.63, 4.47], [6.26, 1.03, 11.19], [9.32, 2.51, 4.41], [1.53, 11.21, 11.33], [3.68, 10.62, 1.13], [7.0, 5.97, 12.24], [0.48, 13.36, 12.87]]}}, "density": {"method": "The volume that VASP's r²SCAN+rVV10 gave after the learned potential's quench.", "known_error": "It was about 4% under the measured density in 32 chalcogenide glasses and films.", "g_per_cm3": 4.4}, "thermal_conductivity": {"method": "Calculated by the harmonic theory of Allen and Feldman, in r²SCAN+rVV10 without spin, by our plane-wave PAW DFT code. That relaxed the cell's atoms again at its volume, to 0.003 eV/Å, and found its force constants by perturbation theory, at 300 eV and Γ. They were interpolated to 4×4×4 wavevectors, with the long-ranged forces of the Born charges. A mode's diffusivity sums its couplings to the others by the heat flux, and we gave that sum's delta function a Gaussian's standard deviation of 0.44 meV, which is four spacings of the lower half of the modes. The modes have Bose–Einstein statistics, and the structure is frozen at every temperature. Anharmonicity, the long free paths of sound waves, any electrons' heat and a film's interfaces are left out.", "known_error": "It usually reads low, and it failed its check on changes. For about 35 chalcogenide glasses and films at room temperature, it gave a median of about 0.75 of the measured value, and 0.6 to 1.15 for eight in ten. Most bulk selenides read about 0.7, as did Ge₂Sb₂Te₅, the best-measured film, while one laboratory's films and two Te-rich glasses mostly read high. It followed the changes among bulk Ge–Ga–Se glasses, but among like tellurides it did worse than assuming none. Other temperatures are unchecked, and many such glasses soften or crystallise below 600 K.", "cautions": ["Some of these results are doubtful; see the notes after them."], "at_300_k_w_per_m_k": 0.184, "along_x_y_and_z_at_300_k_w_per_m_k": [0.196, 0.19, 0.165], "by_temperature_w_per_m_k": {"100 K": 0.151, "150 K": 0.168, "200 K": 0.176, "250 K": 0.181, "300 K": 0.184, "400 K": 0.187, "500 K": 0.188, "600 K": 0.189}, "notes_on_the_results": {"cautions": ["In this cell, some interpolated modes away from Γ are imaginary, and are left out."]}}, "dielectric_response": {"method": "Perturbation theory in r²SCAN+rVV10 by our DFT code, on one shifted k-point, with the ions' part from the harmonic modes at Γ. One soft mode can dominate that part in a cell.", "known_error": "These weren't checked against measurements, and defect levels in a quenched cell's gap can inflate them. In 99 chalcogenide cells the electronic constant was a median 6% above that of a method in VASP, and the static one 9%.", "electronic_dielectric_constant": 10.2, "static_dielectric_constant": 24.8, "mean_born_charges_e": {"S": -2.25, "Sb": 2.25}}, "run_times": ["r²SCAN+rVV10 relaxation, perturbation theory with a field and Allen–Feldman sums in our DFT code (100 atoms): 825 s on 16 vCPUs (AMD EPYC)."]}